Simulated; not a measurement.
{"property": "adsorption energy", "adsorbate": "ZnEt2", "adsorbate_name": "diethylzinc", "adsorbate_formula": "C4H10Zn", "surface": "bare RuAl(110)", "series": ["Adsorption of ZnEt2 on bare silicides and aluminides, changing the compound"], "definition": "The energy of the slab with one adsorbate, less those of the relaxed clean slab and the free adsorbate, so that a negative one means binding. It has no zero-point, thermal or spin–orbit term.", "method": "Plane-wave PAW DFT, with a dipole correction and Gaussian smearing of 0.2 eV, extrapolated to none. r²SCAN+rVV10 relaxed the slabs at a cutoff of 570 eV with a shifted 2×2 mesh, and their energies are single points with a Γ-centred 3×3 mesh. rev-vdW-DF2 and vdW-DF2 each relaxed the lowest structure and its references again, with no search of its own (so a looser form may be lower in it) and with the slab scaled to its own lattice, at 510 eV (570 for vdW-DF2). The free adsorbate is in a box, at Γ with 0.01 eV of smearing, relaxed from a conformer that the learned potential OrbMol chose. The DFT code's cutoffs are the middle of a smooth edge, and its single points have its search for lower electronic states. The slab's runs have no spin, though r²SCAN+rVV10 would lower the clean one's free energy at this smearing by 0.04 eV by making it magnetic, which is probably an artefact.", "slab": "The slab was cut from the bulk crystal, with 4 atomic layers. The lowest 2 are held at the bulk's places. Its cell has 32 Ru and 32 Al, and one adsorbate on one side, which is 1.00 per nm².", "search": "The learned potential PET-MAD with D3 and another learned potential proposed poses from 240 starts and 48 further moves. DFT took a few steps in 16 trials, and went on to relax 7. The search was for the whole molecule, and didn't look for its reactions, whose products may lie much lower. Starts were put in contact, so a barrier may lie between the gas and a structure here.", "known_errors": "Against 16 measured energies of NH₃ and small organic molecules on Cu, Ag, Au and Pt, r²SCAN+rVV10 failed our check. It missed them by 0.22 eV on average (31% of their mean), always binding too strongly, and changes between like cases by 0.22 eV (42%). The other methods' errors in the energies were 11% in rev-vdW-DF2, 34% in vdW-DF2 and 55% in RPBE (4 cases). None of those adsorbates had Zn. Against the RPA on its own structures, on Cu, Ru, Mo and TiN, r²SCAN+rVV10 bound molecules more strongly by 0.42 eV on average (44%, in 38 cases), and atoms and radicals by 0.45 eV (12%, in 17). rev-vdW-DF2 did so by 21% and 13%. In 70 random cases, two searches that were at least as thorough as this one differed by over 0.05 eV in five (by up to 1.2 eV, or about 50%), and in a sixth only one of them found a minimum with the molecule whole. So a lower structure is missed in a few per cent or more. In 25 cases, 1.3 to 2 times the area moved the energy by 0.02 eV on average (1%), and 0.19 at most. On ten metallic faces two more held layers moved CO's and O's energies by 0.06 eV on average (2%), and by 0.13 at most.", "adsorption_energy_eV": {"r²SCAN+rVV10": -2.1, "rev-vdW-DF2": -1.66, "vdW-DF2": -0.69}, "agreement": "The 3 functionals agree on the sign. They span 1.41 eV, or 67% of r²SCAN+rVV10's value.", "lower_product_from_another_start": {"about": "So in r²SCAN+rVV10 the whole adsorbate is at best metastable. The barrier to this wasn't calculated and may be high, and other products may lie lower.", "binding": "It is split into C2H5Zn (bonded to the surface's Ru) and C2H5 (bonded to the surface's Ru). Within the adsorbate 1 Zn–C bond opened.", "energy_from_the_same_zero_eV": {"r²SCAN+rVV10": -2.79, "rev-vdW-DF2": -2.4, "vdW-DF2": -1.33}}, "log10_of_the_desorption_rate_per_s": {"about": "Only an estimate, which takes the binding energy for the barrier. Its prefactor of 1e16 per second is assumed, and could be off by two or three powers of ten. Each 0.1 eV of error in the energy is about another, and r²SCAN+rVV10 mostly binds too strongly, so the true rate is probably higher, and may lie outside the range. A reaction may come first.", "150 °C": {"r²SCAN+rVV10": -9, "range_over_the_functionals": [-9, 8]}, "300 °C": {"r²SCAN+rVV10": -2, "range_over_the_functionals": [-2, 10]}}, "in_r²SCAN+rVV10": {"geometry": {"about": "A bond here is a distance within 0.4 Å of the sum of two covalent radii, or 0.3 Å with H.", "binding": "Its Zn is bonded to 2 Al and 2 Ru of the surface; 2 of its C are each bonded to 1 Ru of the surface; 2 of its H are each bonded to 1 Ru of the surface.", "bonds_to_the_surface": {"adsorbate Zn (which had bonds to 2 C) to surface Ru": {"ang": [2.64, 2.65], "bond_index_ICOBI": [0.09, 0.09]}, "adsorbate Zn (which had bonds to 2 C) to surface Al": {"ang": [2.57, 2.59], "bond_index_ICOBI": [0.12, 0.13]}, "adsorbate C (which had bonds to 1 C, 2 H and 1 Zn) to surface Ru": {"ang": [2.46, 2.46], "bond_index_ICOBI": [0.23, 0.23]}, "adsorbate H (which had bonds to 1 C) to surface Ru": {"ang": [2.01, 2.01], "bond_index_ICOBI": [0.06, 0.06]}}, "height_of_its_lowest_Zn_over_the_outermost_Al_and_Ru_ang": 1.9, "its_most_changed_bonds_free_and_adsorbed_ang": {"Zn–C": [[1.93, 2.007], [1.93, 2.007]], "C–H": [[1.096, 1.129], [1.096, 1.129], [1.092, 1.1], [1.092, 1.098]]}, "angles_free_and_adsorbed_deg": {"at its bonded Zn": [[179.8], [135.7]]}, "largest_move_in_the_slab_but_for_H_ang": {"Ru": 0.21}, "shortest_distance_to_its_periodic_images_ang": 5.06}, "parts_of_the_energy_eV": {"straining_the_slab": 0.41, "straining_the_adsorbate": 0.63, "between_its_periodic_images_without_the_slab": -0.01, "joining_the_two_in_those_shapes": -3.13}, "rVV10's_term_within_the_whole_eV": -0.58, "bader_charges_e": {"net_on_the_adsorbate's_atoms": -0.27, "at_its_closest_bonds_before_and_after": {"adsorbate Zn (which had bonds to 2 C)": [0.78, 0.44], "surface Al": [1.72, 1.86], "adsorbate H (which had bonds to 1 C)": [-0.03, -0.03], "adsorbate C (which had bonds to 1 C, 2 H and 1 Zn)": [-0.31, -0.34]}}, "dipole_of_the_free_adsorbate_debye": 0.04, "work_function_clean_and_covered_eV": [4.82, 4.14], "d_band_centre_of_the_clean_site_from_the_fermi_level_eV": {"Ru": -0.92}, "other_relaxed_structures": [{"binding": "Its Zn is bonded to 2 Ru of the surface.", "closest_bonds": ["adsorbate Zn (which had bonds to 2 C) to surface Ru, 2.48 Å", "adsorbate Zn (which had bonds to 2 C) to surface Ru, 2.48 Å"], "energy_from_the_same_zero_eV": -2.08}], "structure": {"about": "In Å, from the slab's nearest atom, with z along the outward normal.", "cell_ang": [[11.907, 0.0, 0.0], [-5.954, 8.42, 0.0], [0.0, 0.0, 30.0]], "adsorbate": ["Zn -0.03 2.02 1.71", "C -1.54 4.09 3.13", "C -0.19 3.88 2.45", "H -1.61 5.08 3.59", "H -2.36 4.02 2.41", "H -1.72 3.34 3.90", "H 0.64 3.87 3.17", "H 0.06 4.81 1.86", "C -1.61 -0.03 3.09", "C -0.23 0.16 2.45", "H -2.41 0.05 2.34", "H -1.70 -1.02 3.56", "H -1.81 0.72 3.85", "H 0.58 0.15 3.18", "H 0.01 -0.77 1.86"], "nearest_atoms_of_the_slab": ["Ru 0.00 0.00 0.00", "Ru 0.01 4.03 0.00", "Al -1.59 2.03 -0.33", "Al 1.61 2.01 -0.29", "Ru -3.02 -0.11 -0.19", "Ru -3.02 4.15 -0.19", "Al 1.49 6.17 -0.20", "Al 1.47 -2.14 -0.19", "Al -1.46 -2.15 -0.21", "Al -1.45 6.18 -0.20", "Ru 3.05 4.14 -0.20", "Ru 3.05 -0.12 -0.20", "Al -4.47 2.02 -0.20"]}}, "as_the_other_functionals_relaxed_it": {"rev-vdW-DF2": {"lattice_longer_by_percent": 0.5, "binding": "Its Zn is bonded to 2 Al and 2 Ru of the surface; 2 of its H are each bonded to 1 Ru of the surface; 2 of its C are each bonded to 1 Ru of the surface.", "bond_from_its_Zn_to_Ru_ang": 2.68}, "vdW-DF2": {"lattice_longer_by_percent": 2.7, "binding": "Its Zn is bonded to 2 Al and 2 Ru of the surface.", "bond_from_its_Zn_to_Ru_ang": 2.82}}, "orbital_levels_from_the_vacuum_eV": {"about": "An empty level within 1.2 eV of the vacuum is left out.", "r²SCAN+rVV10": {"free_adsorbate": {"highest_filled": -5.64}}}, "runs_below": "They are those on the slab with its adsorbate, and any that ran out of memory. The references' had like inputs, and are left out with their warnings. The first steps were stopped after six on purpose, which the DFT code can call a failure.", "run_times": ["run in the DFT code that needed more memory: 34 s on 8 vCPUs (AMD EPYC).", "relaxations with a learned potential, and not DFT (79 atoms): 55 s on one shared H100.", "search for poses with the learned potential PET-MAD-S 1.6.0 and D3 (79 atoms): 639 s on 16 vCPUs (Intel Xeon).", "r²SCAN+rVV10 first steps from several poses in the DFT code, 5 runs (79 atoms): 418 to 1,329 s each on 8 vCPUs (AMD EPYC, Intel Xeon).", "r²SCAN+rVV10 relaxation, 6 runs (79 atoms): 94 to 1,067 s each on 8 vCPUs (AMD EPYC, Intel Xeon).", "r²SCAN+rVV10 single point, 3 runs (79 atoms): 244 to 514 s each on 8 vCPUs (AMD EPYC).", "rev-vdW-DF2 relaxation, 2 runs (79 atoms): 97 to 232 s each on 8 vCPUs (AMD EPYC, Intel Xeon).", "rev-vdW-DF2 single point, 2 runs (79 atoms): 56 to 234 s each on 8 vCPUs (AMD EPYC, Intel Xeon).", "vdW-DF2 relaxation, 2 runs (79 atoms): 260 to 1,007 s each on 8 vCPUs (AMD EPYC, Intel Xeon).", "vdW-DF2 single point, 2 runs (79 atoms): 104 to 130 s each on 8 vCPUs (Intel Xeon)."]}